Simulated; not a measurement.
{"formula": "La2Mg4IrPd", "space_group": "Amm2", "property": "surface energy and work function", "of": {"face": "(1 0 0)", "terminations": ["half a plane of Mg, with Mg at 0.93 Å and LaIr at 2.53 Å beneath it as cut", "half a plane of Mg, with LaPd at 1.67 Å beneath it as cut"]}, "method": {"name": "r²SCAN on a slab", "program": "dft", "known_error": "In our r²SCAN tests, work functions were 0.2 eV too low on average and up to 0.7 (37 faces of 16 crystals), and five elements' mean surface energies within 21% of measurement; compounds' are untested."}, "notes": ["The surface stress is rough: in our test on one face of a metal, it went from 0.8 to 1.9 N/m with the mesh and the thickness.", "The cut leaves half of one plane on each side, and a face that ends in a whole plane can have very different values.", "The cut breaks 20.3 La–Mg (3.40 to 3.52 Å), 9.0 Mg–Mg (3.03 to 3.40 Å), 9.0 Mg–Pd (2.79 to 2.88 Å) and 2.3 Mg–Ir (2.81 Å) bonds per nm², for the two new faces together.", "The slab's two sides differ, so its energy and stress are their means, and any pair of numbers is in the order of the terminations.", "The slab is bare and stoichiometric. A learned potential (PET-OMat) chose its cut and starting positions, from which r²SCAN relaxed it, with its middle held. A reconstruction may have been missed, and no other thickness was tried.", "The values leave out spin–orbit coupling."], "structure": {"cell": {"a": 8.404, "b": 4.247, "c": 10.45}, "sites": [["La", "2a", 0, 0, 0], ["La", "2b", 0.5, 0, 0.1242], ["Mg", "4c", 0.1908, 0, 0.7204], ["Mg", "4c", 0.3012, 0, 0.4076], ["Ir", "2a", 0, 0, 0.2901], ["Pd", "2b", 0.5, 0, 0.8401]], "relaxed_in": "r²SCAN", "starting_structure": "a calculated one from the Open Quantum Materials Database", "slab": {"atoms": 32, "thickness_A": 16.8, "surface_cell": {"a": 4.25, "b": 10.45, "gamma": 90.0}}}, "values": {"mean_surface_energy_J_per_m2": 0.99, "work_function_eV": [3.27, 3.21], "mean_tensile_surface_stress_averaged_over_directions_N_per_m": 0.9, "outer_atoms_move_out_from_slab_middle_A": [{"Mg": -0.14}, {"Mg": -0.11}]}, "ground_state": {"method": "r²SCAN", "program": "dft", "energy_above_hull_meV_per_atom": 1, "magnetic_order": "none"}, "notes_on_the_results": {"notes": ["Another cut of this face gives 0.93 J/m², as the mean of its two sides."]}, "run_times": {"this_property": ["The learned potential PET-OMat, first guess at the structure, which DFT may not use (8 atoms): 8 s on 4 vCPUs (Intel Xeon).", "The learned potential PET-OMat, screening and relaxations of candidate slabs, 3 runs (at most 112 atoms): from 33 s (1 face) to 3.1 min (13 faces) on 16 vCPUs (AMD EPYC), summing to 4.4 min.", "r²SCAN relaxation in a fixed cell, 5 runs (cell with vacuum): from 37 s (16 atoms, 81 k-points, 4 steps) to 2.9 min (48 atoms, 27 k-points, 6 steps) on 16 vCPUs, summing to 7.7 min.", "r²SCAN single point, 10 runs: from 25 s (8 atoms, 1,183 k-points) to 3.0 min (32 atoms, 78 k-points, cell with vacuum) on 16 vCPUs (Intel Xeon), summing to 14 min.", "Together these used 7.1 vCPU-hours.", "These runs were for 5 cuts of its faces together."]}}